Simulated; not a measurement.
{"formula": "Ca8Pt2Sb", "space_group": "C2/m", "property": "Mössbauer parameters", "of": {"nucleus": "121Sb"}, "method": {"name": "r²SCAN", "program": "dft", "known_error": "In our tests its isomer shifts missed 16 measured ones by 0.5 mm/s on average, and its quadrupole couplings missed 83 measured ones of various elements, three of them Sb's, by 10% in the median."}, "notes": ["The parameters are for atoms at rest. Velocities are for the γ ray of 37.13 keV. The coupling is eQVzz, for the ground level's tabulated quadrupole moment Q of −543 mb (Stone, IAEA, INDC(NDS)-0833, 2021).", "The isomer shift is against InSb, from the density at the nucleus by a straight line that is fitted to the measured shifts of 16 sites. In our tests that line put InSb itself at +0.47 mm/s, and not at zero. How well it ranks similar crystals hasn't been tested.", "Spin–orbit coupling is left out, which can move the gradients at and beside Pt and Sb. In our tests it moved some heavy elements' by next to nothing, and Bi's in Bi₂Se₃ by over half."], "values": {"sites": {"Sb": {"isomer_shift_mm_per_s": 0.76, "quadrupole_coupling_mm_per_s": -6.24, "Vzz_1e21_V_per_m2": 14.2, "asymmetry": 0.63, "Vzz_axis": "along c"}}}, "structure": {"cell": {"a": 9.201, "b": 13.427, "c": 5.595, "beta": 103.37}, "sites": [["Ca", "4g", 0, 0.2441, 0], ["Ca", "4i", 0.38, 0, 0.2029], ["Ca", "8j", 0.1971, 0.1362, 0.5847], ["Pt", "4h", 0, 0.3153, 0.5], ["Sb", "2a", 0, 0, 0]], "relaxed_in": "r²SCAN", "starting_structure": "a calculated one from the Alexandria database"}, "ground_state": {"method": "r²SCAN", "program": "dft", "energy_above_hull_meV_per_atom": 90, "magnetic_order": "none"}, "notes_on_the_results": {"notes": ["By Löwdin's projections, Sb's valence shell holds 1.66 s and 4.25 p electrons, of which the p orbital along the axis of Vzz holds 1.36 electrons, and the two across it 1.45 each on average. These counts move charge from anions to cations, so they compare only between sites with like neighbours, and to about 0.03 electron. In our tests an imbalance of under 0.2 electron followed the gradient poorly. In a few test crystals an s electron was worth about −19 mm/s of shift, and a p electron +1."]}, "run_times": {"this_property": ["r²SCAN single point with electric field gradients, 2 runs (11 atoms): 14 s (288 k-points) and 31 s (588 k-points) on 16 vCPUs.", "r²SCAN single point (11 atoms, 288 k-points): 23 s on 16 vCPUs (AMD EPYC).", "Together these used 18 vCPU-minutes."]}}